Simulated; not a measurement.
{"formula": "Mg2Sn9O13", "space_group": "C2/m", "property": "band gap", "method": {"name": "HSE06, without phonons or spin–orbit coupling, but for the values that name the coupling", "program": "dft", "known_error": "In our tests HSE06 closed several narrow gaps, of up to 0.3 eV, and an optical one of 0.75 eV. A zero can also be false where the real crystal has a lower symmetry."}, "notes": ["The calculation keeps the crystal's symmetry, so it could miss a gap that needs orbitals or charges to order, or atoms to pair."], "values": {"band_gap_eV": 0.0, "band_gap_with_spin_orbit_eV": 0.0}, "structure": {"cell": {"a": 15.89, "b": 3.153, "c": 16.152, "beta": 116.1}, "sites": [["Mg", "4i", 0.0802, 0, 0.2672], ["Sn", "2a", 0, 0, 0], ["Sn", "4i", 0.1928, 0, 0.5773], ["Sn", "4i", 0.3022, 0, 0.8226], ["Sn", "4i", 0.3599, 0, 0.1112], ["Sn", "4i", 0.4809, 0, 0.3702], ["O", "2d", 0, 0.5, 0.5], ["O", "4i", 0.0702, 0, 0.3879], ["O", "4i", 0.0902, 0, 0.1386], ["O", "4i", 0.1189, 0, 0.6621], ["O", "4i", 0.3223, 0, 0.7048], ["O", "4i", 0.4253, 0, 0.0187], ["O", "4i", 0.4791, 0, 0.2347]], "relaxed_in": "r²SCAN", "starting_structure": "a calculated one from the Alexandria database"}, "ground_state": {"method": "r²SCAN", "program": "dft", "energy_above_hull_meV_per_atom": 120, "band_gap_eV": 0.0, "band_gap_with_spin_orbit_eV": 0.0, "magnetic_order": "none"}, "notes_on_the_results": {"notes": ["When HSE06 is made self-consistent with spin–orbit coupling, there is still no gap."]}, "run_times": {"this_property": ["HSE06 single point with band energies (24 atoms, 45 k-points, bands at 11 k-points): 11 min on 16 vCPUs (AMD EPYC).", "r²SCAN+SOC single point with band energies (24 atoms, 90 k-points, with a search for the band edges over many further k-points): 92 s on 16 vCPUs (AMD EPYC).", "HSE06+SOC single point with band energies (24 atoms, 45 k-points, bands at 4 k-points): 4.4 h on 16 vCPUs (AMD EPYC).", "Together these used 73 vCPU-hours."]}}